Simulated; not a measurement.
{"formula": "Y3PN5", "space_group": "I4/mcm", "property": "magnetic ground state among collinear orders", "method": {"name": "r²SCAN", "program": "dft", "known_error": "On metals with no moment on V to Ni or in an f shell in our tests, it told rightly whether a magnet has a net moment or is an antiferromagnet in 4 of 7, gave moments to 7 of 18 that have no magnetic order, and made weak magnets' moments several times too large. Its competing phases and elements may have used one too. Put on one zero, their energies agreed within 0.13 meV per atom in nine of ten, but about one magnetic run in fifty ended in another state."}, "notes": ["The moments are spins alone, and a site's is that within a sphere whose radius is about 0.4 of its atom's shortest bond.", "A label such as N1 counts that element's sites, in the structure's order."], "caution": "Some of these results are doubtful; see the notes after them.", "structure": {"cell": {"a": 6.454, "c": 10.536}, "sites": [["Y", "4a", 0, 0, 0.25], ["Y", "8h", 0.1796, 0.6796, 0], ["P", "4b", 0, 0.5, 0.25], ["N", "4c", 0, 0, 0], ["N", "16l", 0.1389, 0.6389, 0.348]], "relaxed_in": "r²SCAN", "starting_structure": "a calculated one from the Alexandria database"}, "values": {"magnetic_order": "ferromagnetic", "kind_of_order_is_decided_in_this_method": true, "net_moment_μB_per_formula_unit": 0.76, "magnetisation_T": 0.081, "site_moments_μB": {"N1": 0.39, "N2": 0.07}, "spin_polarisation_at_fermi_level_percent": -64, "list_of_orders": [{"order": "spins opposed in none of the N1–N1 pairs at 4.56 Å and all at 5.27 Å", "energy_meV_per_magnetic_atom": -3.4}, {"order": "parallel spins", "energy_meV_per_magnetic_atom": 0}, {"order": "spins opposed in half of the N1–N1 pairs at 4.56 Å and none at 5.27 Å (0.2 μB on N)", "energy_meV_per_magnetic_atom": 10.1}, {"order": "spins opposed in half of the N1–N1 pairs at 4.56 Å and all at 5.27 Å (0.2 μB on N)", "energy_meV_per_magnetic_atom": 12.4}]}, "ground_state": {"method": "r²SCAN", "program": "dft", "energy_above_hull_meV_per_atom": 139}, "notes_on_the_results": {"notes": ["By their coarse meshes of k-points, the list's energies can be several meV off.", "The polarisation is averaged over about 0.1 eV, and is negative since it favours the minority spin.", "DFT often gives a metal weak moments that the real one lacks, so this one's may not be real.", "This is the lowest state found from nine collinear starts. The list's distances and energies, per magnetic atom, are from rougher runs with fewer k-points, on the structure relaxed from parallel spins. With the full k-points, and relaxed only where that promised a gain, the best other state lies 4.2 meV per magnetic atom higher. The list leaves out the state without moments, which lies at +16.4. The atoms that count as magnetic here are 1/5 of the N."]}}